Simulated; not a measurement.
{"material": "amorphous Zn₀.₇Sc₀.₃O₀.₇N₀.₃ on 4H-SiC", "family": "amorphous insulators on GaN and silicon carbide", "design": {"channel": "4H-SiC", "host": "Zn", "guest": "Sc", "share": 0.3, "nitrogen": 0.3}, "what": "one periodic stack of amorphous Zn₀.₇Sc₀.₃O₀.₇N₀.₃ and 4H-SiC(0001), with two interfaces", "formula": "Sc19Zn44C120H24N23O50Si120", "method": "Quenched from the melt with the learned potential PET-MAD, and partly relaxed in r²SCAN with the channel's inner planes held. The barriers use this stack's line-up, HSE06 edges for the channel, and dielectric-dependent PBE0 edges for the vibrating glass. The channel is two mirrored halves, whose backs are capped with hydrogen and face each other across a gap.", "check_against_measurements": {"summary": "Barriers for holes were compared with 18 photoemission values from three groups, mostly of simple oxides on GaN. A change of insulator within one group's values was 0.63 eV off, against 1.03 eV for predicting no change, but among the metal oxides alone it was hardly better than predicting no change. Barriers for electrons failed the same check (1.6 eV off, no better than no change), and oxynitrides, the interface's own dipole and the other properties are unchecked.", "properties": {"barrier for holes": {"bar": "missed, with an error in a change of 0.63 eV, where 0.5 was allowed and predicting no change gives 1.03", "least_change_taken_as_resolved": "0.65 eV"}}, "failed": {"barrier for electrons": "an error in a change of 1.63 eV, against a bar of 0.50 and 1.60 for predicting no change"}}, "known_limit": "Against 12 measured cases on GaN and SiC, ten of this method's conduction edges were within about 0.8 eV, as often high as low. MgO's was about 3 eV too low, and that of an oxide of Al and Ti 1.5 eV too high. So a change in the barrier for electrons between insulators was no better than predicting none.", "caveats": ["By our own rule, a cell is partly crystallised if its cations' strongest Bragg peak is over half a perfect crystal's. Glassy ones have 0.15 to 0.4 of it, and some lie between.", "The hybrid's gaps of these glasses can miss those of real films by about 2 eV either way. Silica's is 9.9 eV against a measured 8.9 (Afanas'ev and Stesmans, 2000), and MgO's barriers on GaN are 2.3 eV for holes and 0.1 for electrons, against a measured 1.2 and 2.8 (Supardan and colleagues, 2019)."], "quench_ps": 13.8, "partly_crystallised": false, "strongest_bragg_peak_of_the_cations": 0.293, "barriers_ev": {"electrons": -1.215, "holes": 0.926}, "r2scan_gap_at_one_k_point_ev": 1.166, "largest_force_left_ev_angstrom": 0.365, "structure_from_learned_potential": {"lattice_angstrom": [[9.228, 5.328, 0.0], [-9.228, 5.328, 0.0], [0.0, 0.0, 48.724]], "sites_fractional": [["Si", 0.9943, 0.4993, 0.5609], ["Si", 0.1606, 0.8331, 0.5636], ["Si", 0.0006, 0.0061, 0.5634], ["Si", 0.1689, 0.3407, 0.5641], ["Si", 0.3326, 0.6736, 0.5627], ["Si", 0.3316, 0.1681, 0.5616], ["Si", 0.4991, 0.5017, 0.5618], ["Si", 0.6653, 0.8379, 0.5628], ["Si", 0.5003, 0.0034, 0.5615], ["Si", 0.6628, 0.334, 0.5626], ["Si", 0.8276, 0.6691, 0.563], ["Si", 0.8341, 0.169, 0.5639], ["C", 0.1638, 0.6681, 0.5498], ["C", 0.3303, 0.9999, 0.5495], ["C", 0.1662, 0.1719, 0.55], ["C", 0.3332, 0.5056, 0.5499], ["C", 0.4994, 0.8362, 0.5491], ["C", 0.498, 0.3345, 0.549], ["C", 0.6634, 0.6703, 0.5493], ["C", 0.8329, 0.0029, 0.5501], ["C", 0.6683, 0.1699, 0.5498], ["C", 0.829, 0.5016, 0.5491], ["C", 0.9974, 0.837, 0.5499], ["C", 0.9997, 0.3343, 0.5497], ["Si", 0.1663, 0.6671, 0.511], ["Si", 0.3323, 0.9996, 0.5109], ["Si", 0.1663, 0.1676, 0.5112], ["Si", 0.333, 0.5009, 0.5111], ["Si", 0.4999, 0.8334, 0.5107], ["Si", 0.4998, 0.3335, 0.5106], ["Si", 0.6662, 0.6675, 0.5109], ["Si", 0.8333, 0.0005, 0.5112], ["Si", 0.6675, 0.1675, 0.5111], ["Si", 0.8323, 0.5002, 0.5108], ["Si", 0.9997, 0.8341, 0.5113], ["Si", 0.9999, 0.3329, 0.5111], ["C", 0.1667, 0.5, 0.498], ["C", 0.3333, 0.8333, 0.498], ["C", 0.1667, 1.0, 0.498], ["C", 0.3333, 0.3333, 0.498], ["C", 0.5, 0.6667, 0.498], ["C", 0.5, 0.1667, 0.498], ["C", 0.6667, 0.5, 0.498], ["C", 0.8333, 0.8333, 0.498], ["C", 0.6667, 1.0, 0.498], ["C", 0.8333, 0.3333, 0.498], ["C", 0.0, 0.6667, 0.498], ["C", 0.0, 0.1667, 0.498], ["Si", 0.1667, 0.5, 0.4591], ["Si", 0.3333, 0.8333, 0.4591], ["Si", 0.1667, 1.0, 0.4591], ["Si", 0.3333, 0.3333, 0.4591], ["Si", 0.5, 0.6667, 0.4591], ["Si", 0.5, 0.1667, 0.4591], ["Si", 0.6667, 0.5, 0.4591], ["Si", 0.8333, 0.8333, 0.4591], ["Si", 0.6667, 1.0, 0.4591], ["Si", 0.8333, 0.3333, 0.4591], ["Si", 0.0, 0.6667, 0.4591], ["Si", 0.0, 0.1667, 0.4591], ["C", 0.1667, 0.6667, 0.4461], ["C", 0.3333, 0.0, 0.4461], ["C", 0.1667, 0.1667, 0.4461], ["C", 0.3333, 0.5, 0.4461], ["C", 0.5, 0.8333, 0.4461], ["C", 0.5, 0.3333, 0.4461], ["C", 0.6667, 0.6667, 0.4461], ["C", 0.8333, 0.0, 0.4461], ["C", 0.6667, 0.1667, 0.4461], ["C", 0.8333, 0.5, 0.4461], ["C", 0.0, 0.8333, 0.4461], ["C", 0.0, 0.3333, 0.4461], ["Si", 0.1667, 0.6667, 0.4074], ["Si", 0.3333, 0.0, 0.4074], ["Si", 0.1667, 0.1667, 0.4074], ["Si", 0.3333, 0.5, 0.4074], ["Si", 0.5, 0.8333, 0.4074], ["Si", 0.5, 0.3333, 0.4074], ["Si", 0.6667, 0.6667, 0.4074], ["Si", 0.8333, 0.0, 0.4074], ["Si", 0.6667, 0.1667, 0.4074], ["Si", 0.8333, 0.5, 0.4074], ["Si", 0.0, 0.8333, 0.4074], ["Si", 0.0, 0.3333, 0.4074], ["C", 1.0, 0.5, 0.3946], ["C", 0.1667, 0.8333, 0.3946], ["C", 0.0, 0.0, 0.3946], ["C", 0.1667, 0.3333, 0.3946], ["C", 0.3333, 0.6667, 0.3946], ["C", 0.3333, 0.1667, 0.3946], ["C", 0.5, 0.5, 0.3946], ["C", 0.6667, 0.8333, 0.3946], ["C", 0.5, 1.0, 0.3946], ["C", 0.6667, 0.3333, 0.3946], ["C", 0.8333, 0.6667, 0.3946], ["C", 0.8333, 0.1667, 0.3946], ["Si", 1.0, 0.5, 0.3557], ["Si", 0.1667, 0.8333, 0.3557], ["Si", 0.0, 0.0, 0.3557], ["Si", 0.1667, 0.3333, 0.3557], ["Si", 0.3333, 0.6667, 0.3557], ["Si", 0.3333, 0.1667, 0.3557], ["Si", 0.5, 0.5, 0.3557], ["Si", 0.6667, 0.8333, 0.3557], ["Si", 0.5, 1.0, 0.3557], ["Si", 0.6667, 0.3333, 0.3557], ["Si", 0.8333, 0.6667, 0.3557], ["Si", 0.8333, 0.1667, 0.3557], ["C", 0.1667, 0.6667, 0.3428], ["C", 0.3333, 0.0, 0.3428], ["C", 0.1667, 0.1667, 0.3428], ["C", 0.3333, 0.5, 0.3428], ["C", 0.5, 0.8333, 0.3428], ["C", 0.5, 0.3333, 0.3428], ["C", 0.6667, 0.6667, 0.3428], ["C", 0.8333, 0.0, 0.3428], ["C", 0.6667, 0.1667, 0.3428], ["C", 0.8333, 0.5, 0.3428], ["C", 0.0, 0.8333, 0.3428], ["C", 0.0, 0.3333, 0.3428], ["H", 0.1667, 0.6667, 0.3208], ["H", 0.3333, 0.0, 0.3208], ["H", 0.1667, 0.1667, 0.3208], ["H", 0.3333, 0.5, 0.3208], ["H", 0.5, 0.8333, 0.3208], ["H", 0.5, 0.3333, 0.3208], ["H", 0.6667, 0.6667, 0.3208], ["H", 0.8333, 0.0, 0.3208], ["H", 0.6667, 0.1667, 0.3208], ["H", 0.8333, 0.5, 0.3208], ["H", 0.0, 0.8333, 0.3208], ["H", 0.0, 0.3333, 0.3208], ["Si", 0.0008, 0.5043, 0.9997], ["Si", 0.1675, 0.8342, 0.9999], ["Si", 0.9973, 0.9969, 0.9971], ["Si", 0.1676, 0.3338, 0.0069], ["Si", 0.328, 0.6688, 0.9989], ["Si", 0.3403, 0.1714, 0.999], ["Si", 0.5036, 0.5015, 0.0001], ["Si", 0.6618, 0.8319, 0.9986], ["Si", 0.4998, 0.0026, 0.9999], ["Si", 0.6731, 0.3363, 0.9994], ["Si", 0.8303, 0.6662, 0.9992], ["Si", 0.8317, 0.163, 0.0001], ["C", 0.1646, 0.6674, 0.0133], ["C", 0.333, 0.002, 0.013], ["C", 0.1669, 0.1651, 0.0118], ["C", 0.3342, 0.5025, 0.013], ["C", 0.497, 0.8335, 0.0126], ["C", 0.5047, 0.3352, 0.013], ["C", 0.6669, 0.6691, 0.0131], ["C", 0.8327, 0.9979, 0.0123], ["C", 0.6682, 0.1678, 0.0127], ["C", 0.8355, 0.5025, 0.013], ["C", 0.9993, 0.8336, 0.0117], ["C", 0.9992, 0.3346, 0.0124], ["Si", 0.1664, 0.6674, 0.0517], ["Si", 0.3336, 0.0004, 0.0515], ["Si", 0.1666, 0.1653, 0.0518], ["Si", 0.3343, 0.5013, 0.0522], ["Si", 0.4995, 0.8335, 0.0512], ["Si", 0.5014, 0.3335, 0.0515], ["Si", 0.6672, 0.6674, 0.0515], ["Si", 0.8327, 0.9987, 0.0511], ["Si", 0.6664, 0.1664, 0.0515], ["Si", 0.8336, 0.501, 0.0515], ["Si", 0.9993, 0.8333, 0.051], ["Si", 0.9992, 0.3336, 0.0522], ["C", 0.1667, 0.5, 0.0645], ["C", 0.3333, 0.8333, 0.0645], ["C", 0.1667, 1.0, 0.0645], ["C", 0.3333, 0.3333, 0.0645], ["C", 0.5, 0.6667, 0.0645], ["C", 0.5, 0.1667, 0.0645], ["C", 0.6667, 0.5, 0.0645], ["C", 0.8333, 0.8333, 0.0645], ["C", 0.6667, 1.0, 0.0645], ["C", 0.8333, 0.3333, 0.0645], ["C", 0.0, 0.6667, 0.0645], ["C", 0.0, 0.1667, 0.0645], ["Si", 0.1667, 0.5, 0.1034], ["Si", 0.3333, 0.8333, 0.1034], ["Si", 0.1667, 1.0, 0.1034], ["Si", 0.3333, 0.3333, 0.1034], ["Si", 0.5, 0.6667, 0.1034], ["Si", 0.5, 0.1667, 0.1034], ["Si", 0.6667, 0.5, 0.1034], ["Si", 0.8333, 0.8333, 0.1034], ["Si", 0.6667, 1.0, 0.1034], ["Si", 0.8333, 0.3333, 0.1034], ["Si", 0.0, 0.6667, 0.1034], ["Si", 0.0, 0.1667, 0.1034], ["C", 0.1667, 0.6667, 0.1163], ["C", 0.3333, 0.0, 0.1163], ["C", 0.1667, 0.1667, 0.1163], ["C", 0.3333, 0.5, 0.1163], ["C", 0.5, 0.8333, 0.1163], ["C", 0.5, 0.3333, 0.1163], ["C", 0.6667, 0.6667, 0.1163], ["C", 0.8333, 0.0, 0.1163], ["C", 0.6667, 0.1667, 0.1163], ["C", 0.8333, 0.5, 0.1163], ["C", 0.0, 0.8333, 0.1163], ["C", 0.0, 0.3333, 0.1163], ["Si", 0.1667, 0.6667, 0.155], ["Si", 0.3333, 0.0, 0.155], ["Si", 0.1667, 0.1667, 0.155], ["Si", 0.3333, 0.5, 0.155], ["Si", 0.5, 0.8333, 0.155], ["Si", 0.5, 0.3333, 0.155], ["Si", 0.6667, 0.6667, 0.155], ["Si", 0.8333, 0.0, 0.155], ["Si", 0.6667, 0.1667, 0.155], ["Si", 0.8333, 0.5, 0.155], ["Si", 0.0, 0.8333, 0.155], ["Si", 0.0, 0.3333, 0.155], ["C", 1.0, 0.5, 0.1678], ["C", 0.1667, 0.8333, 0.1678], ["C", 0.0, 0.0, 0.1678], ["C", 0.1667, 0.3333, 0.1678], ["C", 0.3333, 0.6667, 0.1678], ["C", 0.3333, 0.1667, 0.1678], ["C", 0.5, 0.5, 0.1678], ["C", 0.6667, 0.8333, 0.1678], ["C", 0.5, 1.0, 0.1678], ["C", 0.6667, 0.3333, 0.1678], ["C", 0.8333, 0.6667, 0.1678], ["C", 0.8333, 0.1667, 0.1678], ["Si", 1.0, 0.5, 0.2067], ["Si", 0.1667, 0.8333, 0.2067], ["Si", 0.0, 0.0, 0.2067], ["Si", 0.1667, 0.3333, 0.2067], ["Si", 0.3333, 0.6667, 0.2067], ["Si", 0.3333, 0.1667, 0.2067], ["Si", 0.5, 0.5, 0.2067], ["Si", 0.6667, 0.8333, 0.2067], ["Si", 0.5, 1.0, 0.2067], ["Si", 0.6667, 0.3333, 0.2067], ["Si", 0.8333, 0.6667, 0.2067], ["Si", 0.8333, 0.1667, 0.2067], ["C", 0.1667, 0.6667, 0.2196], ["C", 0.3333, 0.0, 0.2196], ["C", 0.1667, 0.1667, 0.2196], ["C", 0.3333, 0.5, 0.2196], ["C", 0.5, 0.8333, 0.2196], ["C", 0.5, 0.3333, 0.2196], ["C", 0.6667, 0.6667, 0.2196], ["C", 0.8333, 0.0, 0.2196], ["C", 0.6667, 0.1667, 0.2196], ["C", 0.8333, 0.5, 0.2196], ["C", 0.0, 0.8333, 0.2196], ["C", 0.0, 0.3333, 0.2196], ["H", 0.1667, 0.6667, 0.2416], ["H", 0.3333, 0.0, 0.2416], ["H", 0.1667, 0.1667, 0.2416], ["H", 0.3333, 0.5, 0.2416], ["H", 0.5, 0.8333, 0.2416], ["H", 0.5, 0.3333, 0.2416], ["H", 0.6667, 0.6667, 0.2416], ["H", 0.8333, 0.0, 0.2416], ["H", 0.6667, 0.1667, 0.2416], ["H", 0.8333, 0.5, 0.2416], ["H", 0.0, 0.8333, 0.2416], ["H", 0.0, 0.3333, 0.2416], ["Zn", 0.2437, 0.0452, 0.7709], ["O", 0.7272, 0.4789, 0.6496], ["O", 0.8006, 0.3541, 0.7915], ["O", 0.3866, 0.949, 0.6461], ["Zn", 0.929, 0.8939, 0.7038], ["N", 0.8144, 0.6672, 0.5975], ["Sc", 0.8602, 0.2409, 0.8165], ["O", 0.1803, 0.4204, 0.7515], ["O", 0.9303, 0.1096, 0.8386], ["O", 0.0052, 0.7052, 0.9229], ["N", 0.7982, 0.6282, 0.7992], ["Zn", 0.0037, 0.4474, 0.8757], ["O", 0.846, 0.1703, 0.5977], ["Zn", 0.741, 0.0271, 0.7146], ["Zn", 0.5132, 0.3402, 0.6202], ["O", 0.2382, 0.9183, 0.7417], ["O", 0.2218, 0.4371, 0.6889], ["Zn", 0.3091, 0.1417, 0.886], ["Zn", 0.2464, 0.4176, 0.9007], ["Zn", 0.4157, 0.103, 0.8307], ["O", 0.2923, 0.2246, 0.7496], ["Zn", 0.5612, 0.7823, 0.6743], ["O", 0.3409, 0.3314, 0.882], ["Zn", 0.002, 0.413, 0.7686], ["O", 0.5571, 0.0275, 0.7494], ["N", 0.1737, 0.3411, 0.9364], ["O", 0.8016, 0.8344, 0.9146], ["N", 0.6575, 0.343, 0.7429], ["O", 0.6555, 0.3333, 0.5961], ["Zn", 0.1776, 0.1678, 0.9454], ["Sc", 0.4784, 0.3135, 0.7232], ["O", 0.2531, 0.712, 0.7074], ["Sc", 0.8423, 0.0049, 0.6278], ["O", 0.3472, 0.7102, 0.7605], ["Zn", 0.3961, 0.123, 0.6637], ["Sc", 0.6035, 0.178, 0.777], ["O", 0.8851, 0.1491, 0.9124], ["Sc", 0.8258, 0.993, 0.942], ["Zn", 0.4812, 0.8278, 0.9489], ["O", 0.6542, 0.47, 0.9175], ["Zn", 0.3341, 0.5027, 0.9525], ["Sc", 0.2973, 0.6063, 0.7963], ["O", 0.2112, 0.5446, 0.878], ["N", 0.4912, 0.6369, 0.6457], ["Zn", 0.0015, 0.0796, 0.8071], ["O", 0.3366, 0.6883, 0.5968], ["Zn", 0.6461, 0.6991, 0.7262], ["N", 0.8034, 0.7, 0.7043], ["Zn", 0.3263, 0.9986, 0.6128], ["N", 0.8398, 0.3013, 0.8573], ["Zn", 0.2002, 0.2107, 0.6214], ["N", 0.501, 0.5028, 0.9658], ["Sc", 0.4146, 0.9354, 0.7176], ["O", 0.4161, 0.501, 0.8001], ["Zn", 0.819, 0.5051, 0.614], ["O", 0.5013, 0.0035, 0.5947], ["Zn", 0.6513, 0.273, 0.8617], ["Zn", 0.3469, 0.5268, 0.6158], ["O", 0.3566, 0.8517, 0.9188], ["N", 0.654, 0.8314, 0.9633], ["Zn", 0.9357, 0.5695, 0.8076], ["Zn", 0.984, 0.8311, 0.6145], ["N", 0.0477, 0.5225, 0.6468], ["Sc", 0.4986, 0.871, 0.6244], ["O", 0.998, 0.5007, 0.9658], ["Sc", 0.3241, 0.9973, 0.9438], ["O", 0.6553, 0.082, 0.8087], ["Zn", 0.3761, 0.4418, 0.6656], ["Sc", 0.0046, 0.34, 0.6211], ["Zn", 0.3803, 0.6458, 0.8573], ["O", 0.9809, 0.4885, 0.5945], ["O", 0.4952, 0.0055, 0.9664], ["Zn", 0.9993, 0.8704, 0.9327], ["Zn", 0.518, 0.3441, 0.9497], ["O", 0.0051, 0.0168, 0.5973], ["Zn", 0.5726, 0.9279, 0.8336], ["N", 0.5718, 0.8462, 0.7106], ["O", 0.3982, 0.754, 0.8245], ["N", 0.4477, 0.1062, 0.8674], ["N", 0.9002, 0.2131, 0.7183], ["Sc", 0.3186, 0.5658, 0.7236], ["O", 0.9965, 0.1876, 0.6473], ["Sc", 0.1612, 0.6669, 0.935], ["Zn", 0.1653, 0.5867, 0.6777], ["Zn", 0.2215, 0.0549, 0.7124], ["O", 0.1989, 0.0337, 0.9161], ["O", 0.0862, 0.5278, 0.8049], ["N", 0.9995, 0.0017, 0.9621], ["Zn", 0.4604, 0.9531, 0.8866], ["O", 0.4975, 0.4967, 0.5954], ["Zn", 0.7659, 0.6603, 0.6658], ["Sc", 0.8422, 0.518, 0.9377], ["O", 0.6666, 0.9556, 0.6488], ["Sc", 0.5993, 0.5503, 0.822], ["O", 0.3331, 0.1664, 0.5952], ["O", 0.8659, 0.8413, 0.6445], ["Sc", 0.8314, 0.1135, 0.8734], ["N", 0.309, 0.6603, 0.9643], ["O", 0.5646, 0.6419, 0.8552], ["O", 0.0424, 0.9897, 0.7791], ["Sc", 0.9752, 0.3153, 0.9391], ["O", 0.6902, 0.3483, 0.9659], ["N", 0.0615, 0.0807, 0.7095], ["Zn", 0.0384, 0.228, 0.6871], ["O", 0.6631, 0.8479, 0.5967], ["N", 0.1774, 0.3563, 0.5995], ["O", 0.4104, 0.1293, 0.7947], ["Sc", 0.0621, 0.1954, 0.7463], ["Sc", 0.65, 0.6599, 0.9403], ["O", 0.1757, 0.8317, 0.9661], ["O", 0.9714, 0.565, 0.7495], ["O", 0.9701, 0.215, 0.7828], ["Zn", 0.6426, 0.7929, 0.8884], ["Zn", 0.7507, 0.4948, 0.7686], ["O", 0.6083, 0.4192, 0.8488], ["Zn", 0.8592, 0.8064, 0.7803], ["O", 0.84, 0.166, 0.9669], ["N", 0.1536, 0.8311, 0.599], ["N", 0.4173, 0.1168, 0.702], ["Zn", 0.6552, 0.6751, 0.6176], ["O", 0.9785, 0.4648, 0.9149], ["Zn", 0.1315, 0.6672, 0.6187], ["N", 0.4749, 0.5084, 0.728], ["O", 0.8188, 0.6569, 0.9655], ["N", 0.622, 0.9425, 0.8718], ["Zn", 0.5586, 0.8528, 0.7585], ["Zn", 0.8787, 0.4715, 0.6717], ["Zn", 0.3847, 0.4252, 0.7641], ["Zn", 0.1642, 0.7168, 0.745], ["O", 0.7136, 0.8186, 0.7609], ["N", 0.3471, 0.1754, 0.9641], ["Zn", 0.8669, 0.5697, 0.7162], ["Sc", 0.5425, 0.4818, 0.8838], ["O", 0.5007, 0.6176, 0.9095], ["Zn", 0.7957, 0.3102, 0.7231], ["N", 0.363, 0.2718, 0.6479]]}, "structure_after_r2scan": {"lattice_angstrom": [[9.228, 5.328, 0.0], [-9.228, 5.328, 0.0], [0.0, 0.0, 48.724]], "sites_fractional": [["Si", 0.9953, 0.4965, 0.5616], ["Si", 0.1608, 0.83, 0.5635], ["Si", 0.0008, 0.0027, 0.5634], ["Si", 0.1698, 0.3375, 0.5642], ["Si", 0.3342, 0.6701, 0.5629], ["Si", 0.3309, 0.1644, 0.5609], ["Si", 0.4991, 0.4972, 0.5611], ["Si", 0.6662, 0.8357, 0.5625], ["Si", 0.5008, 0.0022, 0.561], ["Si", 0.6625, 0.3299, 0.5616], ["Si", 0.8296, 0.6679, 0.5629], ["Si", 0.8345, 0.1661, 0.564], ["C", 0.1649, 0.6651, 0.5503], ["C", 0.3303, 0.997, 0.5493], ["C", 0.1657, 0.169, 0.55], ["C", 0.3338, 0.5028, 0.5501], ["C", 0.4996, 0.8341, 0.5495], ["C", 0.4977, 0.331, 0.5486], ["C", 0.6639, 0.6675, 0.5495], ["C", 0.8335, 0.0006, 0.5502], ["C", 0.6692, 0.1672, 0.5496], ["C", 0.8304, 0.4997, 0.5495], ["C", 0.9981, 0.8347, 0.55], ["C", 0.0002, 0.3322, 0.5502], ["Si", 0.1665, 0.6665, 0.5111], ["Si", 0.3322, 0.999, 0.5107], ["Si", 0.166, 0.1671, 0.511], ["Si", 0.333, 0.5005, 0.511], ["Si", 0.4998, 0.8329, 0.5107], ["Si", 0.4997, 0.3328, 0.5103], ["Si", 0.6664, 0.6672, 0.5108], ["Si", 0.8335, 0.0002, 0.5112], ["Si", 0.6678, 0.167, 0.5108], ["Si", 0.8327, 0.5, 0.5108], ["Si", 0.9997, 0.8338, 0.5111], ["Si", 0.0, 0.3326, 0.5112], ["C", 0.1667, 0.5, 0.498], ["C", 0.3333, 0.8333, 0.498], ["C", 0.1667, 1.0, 0.498], ["C", 0.3333, 0.3333, 0.498], ["C", 0.5, 0.6667, 0.498], ["C", 0.5, 0.1667, 0.498], ["C", 0.6667, 0.5, 0.498], ["C", 0.8333, 0.8333, 0.498], ["C", 0.6667, 1.0, 0.498], ["C", 0.8333, 0.3333, 0.498], ["C", 0.0, 0.6667, 0.498], ["C", 0.0, 0.1667, 0.498], ["Si", 0.1667, 0.5, 0.4591], ["Si", 0.3333, 0.8333, 0.4591], ["Si", 0.1667, 1.0, 0.4591], ["Si", 0.3333, 0.3333, 0.4591], ["Si", 0.5, 0.6667, 0.4591], ["Si", 0.5, 0.1667, 0.4591], ["Si", 0.6667, 0.5, 0.4591], ["Si", 0.8333, 0.8333, 0.4591], ["Si", 0.6667, 1.0, 0.4591], ["Si", 0.8333, 0.3333, 0.4591], ["Si", 0.0, 0.6667, 0.4591], ["Si", 0.0, 0.1667, 0.4591], ["C", 0.1667, 0.6667, 0.4461], ["C", 0.3333, 0.0, 0.4461], ["C", 0.1667, 0.1667, 0.4461], ["C", 0.3333, 0.5, 0.4461], ["C", 0.5, 0.8333, 0.4461], ["C", 0.5, 0.3333, 0.4461], ["C", 0.6667, 0.6667, 0.4461], ["C", 0.8333, 0.0, 0.4461], ["C", 0.6667, 0.1667, 0.4461], ["C", 0.8333, 0.5, 0.4461], ["C", 0.0, 0.8333, 0.4461], ["C", 0.0, 0.3333, 0.4461], ["Si", 0.1667, 0.6667, 0.4074], ["Si", 0.3333, 0.0, 0.4074], ["Si", 0.1667, 0.1667, 0.4074], ["Si", 0.3333, 0.5, 0.4074], ["Si", 0.5, 0.8333, 0.4074], ["Si", 0.5, 0.3333, 0.4074], ["Si", 0.6667, 0.6667, 0.4074], ["Si", 0.8333, 0.0, 0.4074], ["Si", 0.6667, 0.1667, 0.4074], ["Si", 0.8333, 0.5, 0.4074], ["Si", 0.0, 0.8333, 0.4074], ["Si", 0.0, 0.3333, 0.4074], ["C", 1.0, 0.5, 0.3946], ["C", 0.1667, 0.8333, 0.3946], ["C", 0.0, 0.0, 0.3946], ["C", 0.1667, 0.3333, 0.3946], ["C", 0.3333, 0.6667, 0.3946], ["C", 0.3333, 0.1667, 0.3946], ["C", 0.5, 0.5, 0.3946], ["C", 0.6667, 0.8333, 0.3946], ["C", 0.5, 1.0, 0.3946], ["C", 0.6667, 0.3333, 0.3946], ["C", 0.8333, 0.6667, 0.3946], ["C", 0.8333, 0.1667, 0.3946], ["Si", 1.0, 0.5, 0.3557], ["Si", 0.1667, 0.8333, 0.3557], ["Si", 0.0, 0.0, 0.3557], ["Si", 0.1667, 0.3333, 0.3557], ["Si", 0.3333, 0.6667, 0.3557], ["Si", 0.3333, 0.1667, 0.3557], ["Si", 0.5, 0.5, 0.3557], ["Si", 0.6667, 0.8333, 0.3557], ["Si", 0.5, 1.0, 0.3557], ["Si", 0.6667, 0.3333, 0.3557], ["Si", 0.8333, 0.6667, 0.3557], ["Si", 0.8333, 0.1667, 0.3557], ["C", 0.1667, 0.6667, 0.3428], ["C", 0.3333, 0.0, 0.3428], ["C", 0.1667, 0.1667, 0.3428], ["C", 0.3333, 0.5, 0.3428], ["C", 0.5, 0.8333, 0.3428], ["C", 0.5, 0.3333, 0.3428], ["C", 0.6667, 0.6667, 0.3428], ["C", 0.8333, 0.0, 0.3428], ["C", 0.6667, 0.1667, 0.3428], ["C", 0.8333, 0.5, 0.3428], ["C", 0.0, 0.8333, 0.3428], ["C", 0.0, 0.3333, 0.3428], ["H", 0.1667, 0.6667, 0.3208], ["H", 0.3333, 0.0, 0.3208], ["H", 0.1667, 0.1667, 0.3208], ["H", 0.3333, 0.5, 0.3208], ["H", 0.5, 0.8333, 0.3208], ["H", 0.5, 0.3333, 0.3208], ["H", 0.6667, 0.6667, 0.3208], ["H", 0.8333, 0.0, 0.3208], ["H", 0.6667, 0.1667, 0.3208], ["H", 0.8333, 0.5, 0.3208], ["H", 0.0, 0.8333, 0.3208], ["H", 0.0, 0.3333, 0.3208], ["Si", 0.0011, 0.5023, 0.9998], ["Si", 0.1681, 0.8327, 1.0], ["Si", 0.998, 0.9956, 0.9975], ["Si", 0.1681, 0.3327, 0.0066], ["Si", 0.3284, 0.6668, 0.9994], ["Si", 0.3407, 0.1696, 0.9991], ["Si", 0.5034, 0.4992, 0.0002], ["Si", 0.6624, 0.8303, 0.9987], ["Si", 0.5007, 0.0011, 0.0001], ["Si", 0.6732, 0.3344, 0.9996], ["Si", 0.8307, 0.6642, 0.9993], ["Si", 0.8323, 0.162, 0.0], ["C", 0.1648, 0.6661, 0.0133], ["C", 0.3336, 0.0003, 0.013], ["C", 0.1674, 0.1643, 0.0118], ["C", 0.3346, 0.5011, 0.0132], ["C", 0.4979, 0.8323, 0.0127], ["C", 0.5049, 0.3336, 0.0131], ["C", 0.6674, 0.6673, 0.013], ["C", 0.8331, 0.9969, 0.0123], ["C", 0.6688, 0.1664, 0.0128], ["C", 0.8359, 0.501, 0.013], ["C", 0.9998, 0.8318, 0.0117], ["C", 0.9998, 0.3331, 0.0125], ["Si", 0.1662, 0.6671, 0.0517], ["Si", 0.3336, 0.0001, 0.0515], ["Si", 0.1666, 0.1654, 0.0518], ["Si", 0.3341, 0.5008, 0.0523], ["Si", 0.4996, 0.8333, 0.0512], ["Si", 0.5015, 0.3332, 0.0515], ["Si", 0.6673, 0.667, 0.0514], ["Si", 0.8326, 0.9983, 0.0511], ["Si", 0.6665, 0.1661, 0.0514], ["Si", 0.8338, 0.5008, 0.0515], ["Si", 0.9993, 0.8327, 0.0509], ["Si", 0.9995, 0.3334, 0.0522], ["C", 0.1667, 0.5, 0.0645], ["C", 0.3333, 0.8333, 0.0645], ["C", 0.1667, 1.0, 0.0645], ["C", 0.3333, 0.3333, 0.0645], ["C", 0.5, 0.6667, 0.0645], ["C", 0.5, 0.1667, 0.0645], ["C", 0.6667, 0.5, 0.0645], ["C", 0.8333, 0.8333, 0.0645], ["C", 0.6667, 1.0, 0.0645], ["C", 0.8333, 0.3333, 0.0645], ["C", 0.0, 0.6667, 0.0645], ["C", 0.0, 0.1667, 0.0645], ["Si", 0.1667, 0.5, 0.1034], ["Si", 0.3333, 0.8333, 0.1034], ["Si", 0.1667, 1.0, 0.1034], ["Si", 0.3333, 0.3333, 0.1034], ["Si", 0.5, 0.6667, 0.1034], ["Si", 0.5, 0.1667, 0.1034], ["Si", 0.6667, 0.5, 0.1034], ["Si", 0.8333, 0.8333, 0.1034], ["Si", 0.6667, 1.0, 0.1034], ["Si", 0.8333, 0.3333, 0.1034], ["Si", 0.0, 0.6667, 0.1034], ["Si", 0.0, 0.1667, 0.1034], ["C", 0.1667, 0.6667, 0.1163], ["C", 0.3333, 0.0, 0.1163], ["C", 0.1667, 0.1667, 0.1163], ["C", 0.3333, 0.5, 0.1163], ["C", 0.5, 0.8333, 0.1163], ["C", 0.5, 0.3333, 0.1163], ["C", 0.6667, 0.6667, 0.1163], ["C", 0.8333, 0.0, 0.1163], ["C", 0.6667, 0.1667, 0.1163], ["C", 0.8333, 0.5, 0.1163], ["C", 0.0, 0.8333, 0.1163], ["C", 0.0, 0.3333, 0.1163], ["Si", 0.1667, 0.6667, 0.155], ["Si", 0.3333, 0.0, 0.155], ["Si", 0.1667, 0.1667, 0.155], ["Si", 0.3333, 0.5, 0.155], ["Si", 0.5, 0.8333, 0.155], ["Si", 0.5, 0.3333, 0.155], ["Si", 0.6667, 0.6667, 0.155], ["Si", 0.8333, 0.0, 0.155], ["Si", 0.6667, 0.1667, 0.155], ["Si", 0.8333, 0.5, 0.155], ["Si", 0.0, 0.8333, 0.155], ["Si", 0.0, 0.3333, 0.155], ["C", 1.0, 0.5, 0.1678], ["C", 0.1667, 0.8333, 0.1678], ["C", 0.0, 0.0, 0.1678], ["C", 0.1667, 0.3333, 0.1678], ["C", 0.3333, 0.6667, 0.1678], ["C", 0.3333, 0.1667, 0.1678], ["C", 0.5, 0.5, 0.1678], ["C", 0.6667, 0.8333, 0.1678], ["C", 0.5, 1.0, 0.1678], ["C", 0.6667, 0.3333, 0.1678], ["C", 0.8333, 0.6667, 0.1678], ["C", 0.8333, 0.1667, 0.1678], ["Si", 1.0, 0.5, 0.2067], ["Si", 0.1667, 0.8333, 0.2067], ["Si", 0.0, 0.0, 0.2067], ["Si", 0.1667, 0.3333, 0.2067], ["Si", 0.3333, 0.6667, 0.2067], ["Si", 0.3333, 0.1667, 0.2067], ["Si", 0.5, 0.5, 0.2067], ["Si", 0.6667, 0.8333, 0.2067], ["Si", 0.5, 1.0, 0.2067], ["Si", 0.6667, 0.3333, 0.2067], ["Si", 0.8333, 0.6667, 0.2067], ["Si", 0.8333, 0.1667, 0.2067], ["C", 0.1667, 0.6667, 0.2196], ["C", 0.3333, 0.0, 0.2196], ["C", 0.1667, 0.1667, 0.2196], ["C", 0.3333, 0.5, 0.2196], ["C", 0.5, 0.8333, 0.2196], ["C", 0.5, 0.3333, 0.2196], ["C", 0.6667, 0.6667, 0.2196], ["C", 0.8333, 0.0, 0.2196], ["C", 0.6667, 0.1667, 0.2196], ["C", 0.8333, 0.5, 0.2196], ["C", 0.0, 0.8333, 0.2196], ["C", 0.0, 0.3333, 0.2196], ["H", 0.1667, 0.6667, 0.2416], ["H", 0.3333, 0.0, 0.2416], ["H", 0.1667, 0.1667, 0.2416], ["H", 0.3333, 0.5, 0.2416], ["H", 0.5, 0.8333, 0.2416], ["H", 0.5, 0.3333, 0.2416], ["H", 0.6667, 0.6667, 0.2416], ["H", 0.8333, 0.0, 0.2416], ["H", 0.6667, 0.1667, 0.2416], ["H", 0.8333, 0.5, 0.2416], ["H", 0.0, 0.8333, 0.2416], ["H", 0.0, 0.3333, 0.2416], ["Zn", 0.2635, 0.0159, 0.7717], ["O", 0.7301, 0.4625, 0.6489], ["O", 0.7957, 0.3147, 0.7898], ["O", 0.3795, 0.9263, 0.6449], ["Zn", 0.9549, 0.8704, 0.6918], ["N", 0.8195, 0.6682, 0.5979], ["Sc", 0.8948, 0.2336, 0.816], ["O", 0.2108, 0.3881, 0.7523], ["O", 0.9545, 0.0984, 0.8384], ["O", 0.0044, 0.6992, 0.9234], ["N", 0.8195, 0.6013, 0.7976], ["Zn", 0.0148, 0.4339, 0.8759], ["O", 0.8476, 0.1657, 0.5981], ["Zn", 0.7797, 0.9982, 0.7158], ["Zn", 0.5016, 0.3164, 0.6177], ["O", 0.2615, 0.8914, 0.7425], ["O", 0.2382, 0.4161, 0.6889], ["Zn", 0.3166, 0.1332, 0.8872], ["Zn", 0.2654, 0.4164, 0.901], ["Zn", 0.4225, 0.0935, 0.8346], ["O", 0.3206, 0.1944, 0.7491], ["Zn", 0.5772, 0.7778, 0.6729], ["O", 0.349, 0.3215, 0.8806], ["Zn", 0.0228, 0.376, 0.7643], ["O", 0.5837, 0.0077, 0.7499], ["N", 0.177, 0.3343, 0.9355], ["O", 0.8036, 0.8289, 0.9152], ["N", 0.6999, 0.352, 0.7347], ["O", 0.6539, 0.3248, 0.5953], ["Zn", 0.1785, 0.161, 0.9452], ["Sc", 0.495, 0.2865, 0.7209], ["O", 0.2881, 0.6952, 0.7072], ["Sc", 0.8482, 0.9981, 0.628], ["O", 0.3715, 0.6816, 0.7597], ["Zn", 0.397, 0.0999, 0.6638], ["Sc", 0.6121, 0.124, 0.7829], ["O", 0.8831, 0.1434, 0.9119], ["Sc", 0.8264, 0.9894, 0.9422], ["Zn", 0.4822, 0.8233, 0.9492], ["O", 0.6568, 0.4599, 0.9177], ["Zn", 0.3296, 0.4967, 0.9531], ["Sc", 0.31, 0.568, 0.7947], ["O", 0.2214, 0.5296, 0.8759], ["N", 0.5173, 0.6151, 0.6477], ["Zn", 0.0122, 0.0531, 0.8069], ["O", 0.3421, 0.6815, 0.5979], ["Zn", 0.674, 0.6748, 0.723], ["N", 0.8304, 0.6694, 0.6981], ["Zn", 0.3241, 0.9925, 0.6123], ["N", 0.8563, 0.287, 0.856], ["Zn", 0.1938, 0.1965, 0.6214], ["N", 0.4988, 0.4975, 0.9657], ["Sc", 0.4405, 0.9148, 0.718], ["O", 0.4391, 0.4758, 0.7991], ["Zn", 0.8129, 0.4964, 0.6113], ["O", 0.503, 0.0059, 0.5944], ["Zn", 0.6688, 0.259, 0.8622], ["Zn", 0.3542, 0.5168, 0.616], ["O", 0.3583, 0.8443, 0.919], ["N", 0.6547, 0.8267, 0.9634], ["Zn", 0.9529, 0.5372, 0.8057], ["Zn", 0.9885, 0.8266, 0.6159], ["N", 0.0728, 0.5256, 0.648], ["Sc", 0.5042, 0.8726, 0.6223], ["O", 0.9989, 0.4967, 0.9658], ["Sc", 0.3285, 0.9948, 0.9438], ["O", 0.6889, 0.0496, 0.81], ["Zn", 0.3912, 0.4194, 0.6656], ["Sc", 0.0067, 0.3329, 0.621], ["Zn", 0.3919, 0.6202, 0.856], ["O", 0.9836, 0.4857, 0.5956], ["O", 0.4971, 0.0019, 0.9665], ["Zn", 0.9995, 0.8632, 0.9342], ["Zn", 0.5177, 0.3396, 0.9495], ["O", 0.0051, 0.0105, 0.5976], ["Zn", 0.5775, 0.8928, 0.8335], ["N", 0.6026, 0.8265, 0.7103], ["O", 0.4076, 0.721, 0.8219], ["N", 0.4646, 0.1024, 0.8707], ["N", 0.9285, 0.1904, 0.7206], ["Sc", 0.3406, 0.5379, 0.7239], ["O", 0.0034, 0.181, 0.6475], ["Sc", 0.1627, 0.663, 0.9356], ["Zn", 0.1941, 0.5716, 0.6777], ["Zn", 0.2345, 0.0183, 0.7131], ["O", 0.1984, 0.0253, 0.9162], ["O", 0.0886, 0.4751, 0.8034], ["N", 0.0001, 0.9983, 0.9623], ["Zn", 0.4707, 0.9386, 0.8873], ["O", 0.4976, 0.4868, 0.595], ["Zn", 0.7222, 0.6325, 0.6631], ["Sc", 0.8443, 0.5116, 0.9382], ["O", 0.6681, 0.9469, 0.6481], ["Sc", 0.6218, 0.5349, 0.8217], ["O", 0.3302, 0.1599, 0.5947], ["O", 0.8859, 0.8469, 0.6487], ["Sc", 0.8431, 0.0977, 0.8728], ["N", 0.3094, 0.657, 0.9647], ["O", 0.5831, 0.6296, 0.8538], ["O", 0.0624, 0.9707, 0.7784], ["Sc", 0.9798, 0.311, 0.9385], ["O", 0.6903, 0.3451, 0.9662], ["N", 0.0765, 0.0496, 0.7081], ["Zn", 0.0606, 0.2077, 0.6873], ["O", 0.6647, 0.8425, 0.5969], ["N", 0.1797, 0.3504, 0.6001], ["O", 0.419, 0.0895, 0.798], ["Sc", 0.0856, 0.1576, 0.7469], ["Sc", 0.6501, 0.6537, 0.9406], ["O", 0.1779, 0.8308, 0.9661], ["O", 0.9989, 0.5306, 0.7463], ["O", 0.9866, 0.1872, 0.7814], ["Zn", 0.6497, 0.7793, 0.8881], ["Zn", 0.7601, 0.4569, 0.7687], ["O", 0.6238, 0.4033, 0.8485], ["Zn", 0.882, 0.7801, 0.7786], ["O", 0.843, 0.1639, 0.9667], ["N", 0.1535, 0.8243, 0.599], ["N", 0.434, 0.0884, 0.7014], ["Zn", 0.6537, 0.6643, 0.6146], ["O", 0.986, 0.4625, 0.9143], ["Zn", 0.1481, 0.6661, 0.6181], ["N", 0.4991, 0.4845, 0.7269], ["O", 0.8178, 0.6524, 0.9655], ["N", 0.6302, 0.9291, 0.8713], ["Zn", 0.5824, 0.8231, 0.7562], ["Zn", 0.91, 0.5198, 0.6635], ["Zn", 0.4101, 0.396, 0.7633], ["Zn", 0.1862, 0.6898, 0.7433], ["O", 0.7467, 0.8005, 0.7572], ["N", 0.3478, 0.1714, 0.9642], ["Zn", 0.8571, 0.5407, 0.7199], ["Sc", 0.5527, 0.468, 0.8832], ["O", 0.5037, 0.6024, 0.9078], ["Zn", 0.8031, 0.258, 0.7273], ["N", 0.3612, 0.246, 0.6474]]}, "definitions": "The barrier for holes is the channel's valence edge less the insulator's, and that for electrons is the insulator's conduction edge less the channel's. By our own rule, the glass's valence edge passes over one filled level for every 20 anions, which in oxides usually puts it 0.2 to 0.7 eV under the highest, and with nitrogen can put it further. Its conduction edge passes over up to as many empty levels that are spread over fewer than ten atoms.", "run_times": ["r²SCAN and HSE06 on the channel's crystal (8 atoms): 8 s on 16 vCPUs (Intel Xeon).", "melt, quench and vibrations of the glass with PET-MAD, 6 runs (134 atoms): 1,525 to 3,620 s each on 4 vCPUs (AMD EPYC, Intel Xeon).", "r²SCAN relaxation of the glass in the DFT code, 6 runs (134 atoms): 184 to 1,358 s each on 16 vCPUs (Intel Xeon).", "levels of the glass in the DFT code, once with HSE06 and twice with dielectric-dependent PBE0, 6 runs (134 atoms): 688 to 2,129 s each on 16 vCPUs (Intel Xeon).", "melt and quench of the insulator on the channel with PET-MAD, 10 runs (304 atoms): 713 to 1,803 s each on 16 vCPUs (AMD EPYC, Intel Xeon).", "r²SCAN relaxation of the stack in the DFT code, 10 runs (400 atoms): 413 to 1,052 s each on 16 vCPUs (AMD EPYC, Intel Xeon)."]}